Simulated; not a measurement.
{"material": "amorphous SiO₂/largely crystalline HfO₂ with an oxide layer of 75% Be and 25% Mg", "family": "dipole layers between amorphous silica and largely crystalline hafnia", "design": {"dopant": "Be", "codopant": "Mg", "share": 25}, "added_cations_1e14_per_cm2": {"Be": 5.44, "Mg": 1.81}, "method": "Learned potentials made this structure. NEP89 quenched the two films, and PET-MAD relaxed them, and then, with every mass set to 25 u, melted the middle of the stack at 5000 K, held it at 3200 K for 4.5 ps, cooled it to 1400 K in 9 ps and then to 100 K, and relaxed it. r²SCAN at 500 eV (PAW, Γ point, dipole correction) then relaxed it for up to 12 steps, towards 0.12 eV/Å. Atoms tagged 0 stayed where the potentials put them, and those tagged 2 moved as one body. The undoped stacks' and crystalline oxides' values were calculated beforehand in the DFT code, with the same PAW files. A threshold shift is the vacuum step of a blank, which is the same stack with a layer of HfO₂, less this stack's.", "check_against_measurements": "This method missed its check: for six elements, differences between mean shifts were 0.32 V off, where 0.25 was allowed and predicting no change gives 0.44. That supports a large change's direction, and not its size. The other quantities are unchecked. No measured shift was compared for Be.", "limits": "There is no silicon channel, gate metal or fixed charge, and the layer was put at the interface by hand. The potentials have no explicit long-range electrostatics. PET-MAD's energies favour large dipoles more than r²SCAN's do, so it probably exaggerates differences between layers. The slab's free faces can set its gap. The melt's height is fixed by an assumed volume for each oxide, which the added thickness mostly repeats.", "note": "This is one small glass. Its step scatters from glass to glass by 0.6 to 1.2 V, depending on the layer, so only the mean of many is a prediction. A state's shares are as the DFT code divides it among the atoms, and another division would give other shares.", "zero_of_the_shifts": "The blank only adds HfO₂ to HfO₂, which should shift nothing, yet its vacuum step lies 0.26 ± 0.05 V from that of the stack with no layer, for an unknown cause. So the zero of these shifts is unsure by about that much, and those from the blank were mostly more negative than the measured ones.", "threshold_shift_of_all_cells_V": {"mean": 0.016, "standard_error": 0.08, "cells": 127, "mean_from_the_stack_with_no_layer": 0.277}, "r2SCAN": {"vacuum_step_hafnia_less_silica_eV": -1.167, "slab_gap_eV": 4.146, "highest_filled_state_shares": {"Si": 0.0, "O": 0.95, "Hf": 0.05, "Be": 0.0, "Mg": 0.0}, "lowest_empty_state_shares": {"Si": 0.0, "O": 0.45, "Hf": 0.55, "Be": 0.0, "Mg": 0.0}, "threshold_shift_V": -0.854, "largest_force_left_eV_per_angstrom": 0.115, "dopants": {"Be": {"effective_coordination_number": 3.02, "oxygen_bond_angstrom": 1.552, "share_of_its_oxygens_on_Si": 0.33, "share_of_its_oxygens_on_Hf": 0.67}, "Mg": {"effective_coordination_number": 4.25, "oxygen_bond_angstrom": 2.031, "share_of_its_oxygens_on_Si": 0.57, "share_of_its_oxygens_on_Hf": 0.71}}, "Si_O_Si_bridges": 39, "oxygens_on_one_Si": 18, "O_O_bonds": 0}, "structure_from_the_learned_potentials": {"cell_angstrom": [10.5, 10.5, 28.0], "elements": "Si O O Si O O Si O O O O O O O O O O O Si Si O Si O O O O Si Si O O Si O O Si Si O Si O Si Si O O O O Si Si O O O O O O O Si Si O O O Si Si Si O O Si O O O Si O O O Si O Hf Hf O Hf O O O Hf O O Hf O O O O O O Hf Hf Hf O O O O Hf O Hf Hf O O Hf Hf O O Hf O Hf Hf O Hf O Hf O Hf O O O O O Hf O O Hf O O O Hf O O O O O O O O O O O Hf O Hf Be O Mg O Be Be Be O Mg O Be O O O O Be", "tags": "1101100101110010011011110110010001000101000001111001001000110110100010101112221221122122211212112222111212211222211211112211221211212112212211121111111111111111", "positions_angstrom": [[5.288, 9.133, 11.017], [3.402, 6.66, 9.95], [6.627, 9.704, 5.566], [0.196, 1.284, 11.371], [8.901, 5.758, 12.089], [6.718, 4.893, 7.76], [4.509, 2.993, 8.473], [5.901, 2.886, 9.284], [7.6, 8.615, 7.858], [9.555, 0.62, 12.397], [4.525, 5.079, 11.822], [6.689, 9.513, 10.285], [5.556, 5.339, 5.422], [1.045, 4.351, 6.083], [4.047, 9.618, 9.962], [8.348, 3.036, 8.423], [1.243, 9.675, 5.697], [7.394, 4.673, 10.367], [1.165, 4.611, 12.588], [0.204, 8.68, 6.473], [5.453, 7.527, 11.158], [3.961, 9.159, 15.939], [4.525, 9.719, 12.295], [1.24, 8.373, 10.509], [4.457, 6.346, 7.542], [3.676, 8.978, 17.595], [4.18, 6.529, 11.364], [7.862, 9.688, 6.642], [9.864, 2.401, 6.386], [9.794, 5.078, 9.574], [4.021, 10.445, 8.582], [7.293, 3.114, 5.975], [2.915, 6.08, 5.449], [0.298, 3.81, 9.809], [3.371, 5.82, 8.605], [4.822, 3.277, 6.893], [7.117, 3.914, 9.003], [0.766, 0.29, 10.204], [1.555, 5.878, 6.339], [8.612, 5.736, 10.519], [3.652, 4.265, 9.022], [3.831, 10.454, 5.462], [1.917, 5.953, 7.92], [3.85, 1.557, 8.672], [6.113, 4.17, 6.421], [2.43, 2.191, 13.414], [8.086, 7.122, 9.908], [3.19, 7.36, 12.424], [5.925, 1.965, 15.988], [1.891, 1.73, 6.315], [5.171, 9.845, 7.601], [1.301, 4.41, 10.961], [8.015, 0.734, 7.131], [0.844, 2.901, 6.819], [8.476, 6.246, 16.067], [9.223, 9.119, 5.965], [2.683, 10.059, 7.747], [0.941, 3.118, 8.433], [0.276, 9.313, 9.643], [7.847, 8.65, 9.482], [2.395, 0.167, 6.26], [2.542, 3.804, 13.128], [5.312, 5.213, 16.608], [8.362, 2.306, 6.952], [1.594, 1.514, 12.193], [4.749, 7.971, 5.543], [0.517, 7.113, 6.081], [4.431, 6.442, 5.928], [9.19, 9.402, 9.978], [0.293, 8.938, 8.08], [10.079, 2.573, 10.628], [5.069, 9.499, 6.002], [9.672, 0.26, 18.933], [1.922, 0.98, 16.608], [5.187, 2.117, 17.935], [3.771, 9.098, 20.758], [4.888, 7.35, 21.047], [6.254, 0.347, 22.519], [1.059, 9.479, 13.133], [3.77, 5.603, 20.759], [4.886, 0.348, 21.044], [7.396, 7.234, 15.395], [7.083, 0.267, 13.728], [7.552, 9.092, 22.148], [3.771, 2.101, 20.757], [7.966, 5.464, 17.416], [9.022, 5.596, 20.759], [6.298, 2.093, 20.561], [8.696, 0.342, 22.57], [0.087, 1.983, 16.89], [9.463, 9.058, 17.742], [2.303, 9.097, 22.152], [0.343, 5.737, 18.089], [3.447, 3.85, 22.571], [9.033, 5.321, 14.825], [1.571, 2.062, 14.822], [8.696, 3.841, 22.568], [4.886, 3.851, 21.045], [8.701, 7.344, 22.576], [7.548, 2.092, 22.145], [2.461, 9.159, 11.902], [10.451, 3.669, 13.242], [8.818, 9.992, 16.113], [2.301, 2.099, 22.147], [6.123, 5.523, 18.273], [1.005, 3.849, 22.521], [9.023, 9.092, 20.758], [2.03, 8.44, 18.692], [0.657, 4.71, 16.468], [10.14, 7.344, 21.05], [10.136, 3.844, 21.045], [1.052, 9.087, 20.568], [7.551, 5.593, 22.148], [9.761, 7.108, 16.66], [5.78, 9.017, 18.284], [3.452, 7.351, 22.578], [7.57, 9.18, 14.904], [5.163, 7.229, 18.903], [1.111, 9.69, 17.446], [5.23, 0.362, 18.874], [6.299, 9.09, 20.564], [6.259, 7.344, 22.521], [10.356, 3.407, 15.295], [7.629, 8.508, 18.111], [6.255, 3.847, 22.519], [2.3, 5.599, 22.151], [5.185, 3.848, 18.91], [1.048, 2.092, 20.563], [10.086, 3.95, 18.934], [9.345, 2.158, 18.439], [6.299, 5.594, 20.563], [10.431, 7.628, 18.966], [1.049, 5.593, 20.565], [5.423, 3.939, 14.119], [9.046, 8.651, 13.601], [3.447, 0.35, 22.569], [9.02, 2.092, 20.755], [3.309, 0.078, 15.555], [1.009, 7.344, 22.526], [1.005, 0.349, 22.52], [8.474, 2.791, 15.304], [5.794, 2.014, 13.942], [2.107, 6.618, 18.112], [10.137, 0.343, 21.046], [10.057, 9.689, 13.096], [7.494, 2.321, 17.826], [9.813, 6.799, 13.488], [3.933, 1.674, 13.399], [4.18, 4.632, 13.237], [4.915, 5.037, 15.18], [7.414, 2.393, 16.282], [7.388, 2.492, 12.727], [8.332, 4.16, 13.194], [3.247, 1.98, 17.59], [3.158, 6.95, 14.031], [3.322, 8.072, 15.022], [5.631, 9.271, 16.123], [1.083, 6.057, 13.229], [3.84, 5.67, 14.341], [8.074, 1.128, 12.844]]}, "structure_after_r2SCAN": {"cell_angstrom": [10.5, 10.5, 28.0], "elements": "Si O O Si O O Si O O O O O O O O O O O Si Si O Si O O O O Si Si O O Si O O Si Si O Si O Si Si O O O O Si Si O O O O O O O Si Si O O O Si Si Si O O Si O O O Si O O O Si O Hf Hf O Hf O O O Hf O O Hf O O O O O O Hf Hf Hf O O O O Hf O Hf Hf O O Hf Hf O O Hf O Hf Hf O Hf O Hf O Hf O O O O O Hf O O Hf O O O Hf O O O O O O O O O O O Hf O Hf Be O Mg O Be Be Be O Mg O Be O O O O Be", "tags": "1101100101110010011011110110010001000101000001111001001000110110100010101112221221122122211212112222111212211222211211112211221211212112212211121111111111111111", "positions_angstrom": [[5.488, 9.193, 10.927], [3.415, 6.652, 9.969], [6.627, 9.704, 5.566], [0.359, 1.408, 11.211], [8.975, 5.693, 12.088], [6.718, 4.893, 7.76], [4.509, 2.993, 8.473], [5.898, 2.894, 9.288], [7.6, 8.615, 7.858], [9.903, 0.672, 12.354], [4.844, 5.169, 11.769], [6.856, 9.62, 10.214], [5.556, 5.339, 5.422], [1.045, 4.351, 6.083], [4.144, 9.703, 10.004], [8.348, 3.036, 8.423], [1.243, 9.675, 5.697], [7.425, 4.679, 10.349], [1.466, 4.684, 12.346], [0.204, 8.68, 6.473], [5.59, 7.582, 10.901], [4.775, 9.372, 15.827], [4.875, 9.73, 12.293], [1.445, 8.765, 10.586], [4.457, 6.346, 7.542], [4.446, 9.183, 17.457], [4.376, 6.571, 11.279], [7.862, 9.688, 6.642], [9.864, 2.401, 6.386], [9.834, 5.143, 9.549], [4.021, 10.445, 8.582], [7.293, 3.114, 5.975], [2.915, 6.08, 5.449], [0.338, 3.882, 9.753], [3.371, 5.82, 8.605], [4.822, 3.277, 6.893], [7.117, 3.914, 9.003], [0.655, 0.55, 9.865], [1.555, 5.878, 6.339], [8.638, 5.731, 10.525], [3.652, 4.265, 9.022], [3.831, 10.454, 5.462], [1.917, 5.953, 7.92], [3.85, 1.557, 8.672], [6.113, 4.17, 6.421], [2.779, 2.255, 13.055], [8.127, 7.131, 9.933], [3.543, 7.416, 12.462], [6.552, 2.017, 15.82], [1.891, 1.73, 6.315], [5.171, 9.845, 7.601], [1.5, 4.433, 10.738], [8.015, 0.734, 7.131], [0.844, 2.901, 6.819], [9.15, 6.322, 16.008], [9.223, 9.119, 5.965], [2.683, 10.059, 7.747], [0.941, 3.118, 8.433], [0.372, 9.463, 9.603], [7.964, 8.655, 9.464], [2.395, 0.167, 6.26], [2.868, 3.895, 12.868], [5.93, 5.152, 16.429], [8.362, 2.306, 6.952], [1.853, 1.595, 11.878], [4.749, 7.971, 5.543], [0.517, 7.113, 6.081], [4.431, 6.442, 5.928], [9.31, 9.348, 10.015], [0.293, 8.938, 8.08], [10.112, 2.734, 10.679], [5.069, 9.499, 6.002], [10.465, 0.402, 18.763], [2.605, 1.109, 16.346], [5.844, 2.254, 17.731], [4.592, 9.234, 20.599], [5.71, 7.485, 20.888], [7.075, 0.482, 22.36], [1.548, 9.717, 13.293], [4.591, 5.739, 20.599], [5.708, 0.484, 20.885], [8.069, 7.311, 15.342], [7.481, 0.205, 13.681], [8.373, 9.228, 21.988], [4.592, 2.236, 20.597], [8.595, 5.553, 17.338], [9.843, 5.731, 20.599], [7.119, 2.228, 20.401], [9.518, 0.478, 22.41], [0.785, 2.117, 16.738], [10.269, 9.209, 17.558], [3.125, 9.232, 21.992], [1.152, 5.851, 17.909], [4.268, 3.986, 22.411], [9.648, 5.366, 14.782], [2.108, 2.106, 14.562], [9.517, 3.977, 22.409], [5.707, 3.987, 20.885], [9.522, 7.48, 22.416], [8.37, 2.228, 21.986], [2.813, 9.238, 11.983], [10.862, 3.701, 13.099], [9.672, 10.07, 15.874], [3.122, 2.235, 21.987], [6.737, 5.619, 18.073], [1.826, 3.985, 22.361], [9.844, 9.228, 20.599], [2.808, 8.578, 18.517], [1.376, 4.808, 16.295], [10.962, 7.48, 20.891], [10.958, 3.98, 20.886], [1.873, 9.223, 20.408], [8.373, 5.729, 21.988], [10.454, 7.159, 16.586], [6.556, 9.186, 18.192], [4.274, 7.487, 22.418], [8.248, 9.251, 14.85], [5.923, 7.376, 18.729], [1.904, 9.83, 17.226], [5.973, 0.538, 18.723], [7.121, 9.226, 20.404], [7.08, 7.48, 22.362], [10.978, 3.516, 15.149], [8.405, 8.771, 17.903], [7.076, 3.983, 22.36], [3.122, 5.735, 21.991], [5.906, 3.944, 18.777], [1.869, 2.228, 20.403], [10.85, 4.074, 18.77], [10.042, 2.292, 18.292], [7.12, 5.73, 20.403], [11.256, 7.782, 18.794], [1.87, 5.729, 20.406], [5.543, 3.773, 14.051], [9.554, 8.693, 13.415], [4.268, 0.486, 22.41], [9.842, 2.227, 20.596], [4.19, 0.31, 15.361], [1.831, 7.479, 22.366], [1.827, 0.484, 22.361], [9.1, 2.858, 15.084], [6.042, 1.876, 13.812], [2.909, 6.771, 17.902], [10.958, 0.479, 20.886], [10.54, 9.813, 13.077], [8.208, 2.396, 17.611], [10.07, 6.796, 13.278], [4.249, 1.688, 12.924], [4.447, 4.642, 13.157], [5.268, 4.928, 15.102], [8.048, 2.434, 16.065], [7.656, 2.448, 12.712], [8.772, 4.022, 13.237], [3.899, 2.118, 17.362], [3.896, 7.095, 14.024], [4.202, 8.242, 14.921], [6.421, 9.438, 16.053], [1.305, 6.157, 12.836], [4.21, 5.688, 14.325], [8.408, 1.108, 12.809]]}, "run_times": ["melt and quench of 2 cells with the learned potential PET-MAD, 64 runs (160 atoms): 1,995 to 9,053 s each on 4 vCPUs (AMD EPYC, Intel Xeon).", "r²SCAN relaxation, 128 runs (160 atoms): 138 to 1,126 s each on 16 vCPUs (AMD EPYC, Intel Xeon).", "HSE06 single point, 4 runs (160 atoms): 583 to 738 s each on 16 vCPUs (Intel Xeon)."]}